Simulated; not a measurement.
{"series": "Loss of Cp from CoCpZ (Z neutral) as a radical, in the gas", "what_changes": "the ligand Z, which stays", "about": "These values are gathered from the members' own records, and the series may have further members that aren't given here. A pair of members is compared in the methods that have both. The methods disagree on it if two put it in opposite orders, each by more than any stated margin, and it's otherwise too close to tell if one is within that margin. Signs are counted likewise. A percentage is null where the mean size is within the margin. Agreement between methods doesn't show that they're right.", "quantities": [{"quantity": "the reaction's enthalpy at 298 K, in kJ/mol", "methods_and_checks": ["Single points, in Gaussian bases, on PBE0-D3(BJ) structures, with shared vibrational and spin–orbit terms. CCSD(T) is in a triple-zeta basis, with MP2's correction to quadruple zeta. A member may never have been made. The check that follows covers only the members that are marked as within it. On 30 measured transition metals' bond enthalpies (nearly all to F, Cl or methyl, and none of them to Zr or Hf), ωB97M-V is off by a mean of 18 kJ/mol (4.8%), and passes the marks that were set beforehand."], "members": [{"member": "CoCp(cod) (Z = cod, 1,5-cyclooctadiene)", "note": "ωB97M-V's reaction energy is 53 kJ/mol below CCSD(T)'s 456 (both electronic), so the main value is unsure. In ωB97M-V, Co(cod) is a mixture of spins (⟨S²⟩ is 1.05, against 0.75 for a pure doublet), and its energy isn't corrected for that. The DFT code warned of Co(cod) in CCSD(T) (reference not lowest), so that method's value is less sure. Its own record has more doubts.", "ωB97M-V": 381.8, "PBE0-D3(BJ)": 365.8, "r²SCAN-D4": 395.7, "ωB97M(2)": 523.1, "CCSD(T)": 434.6}, {"member": "CoCp(chd) (Z = chd, 1,3-cyclohexadiene)", "note": "ωB97M-V's reaction energy is 88 kJ/mol below CCSD(T)'s 519 (both electronic), so the main value is unsure. The methods disagree on the spin of Co(chd): the broken-symmetry doublet (a mixture of spins, with ⟨S²⟩ = 1.09 in ωB97M-V) is lower in ωB97M(2). Every value is for the quartet. CCSD(T) is unsure for CoCp(chd), whose T1 diagnostic is 0.042. CCSD(T) is unsure for Co(chd), whose T1 diagnostic is 0.069. Its own record has more doubts.", "ωB97M-V": 412.9, "PBE0-D3(BJ)": 393.5, "r²SCAN-D4": 441.9, "ωB97M(2)": 627.9, "CCSD(T)": 501.2}, {"member": "CoCp(C4H6) (Z = C4H6, butadiene)", "note": "ωB97M-V's reaction energy is 93 kJ/mol below CCSD(T)'s 494 (both electronic), so the main value is unsure. The methods disagree on the spin of Co(C4H6): the broken-symmetry doublet (a mixture of spins, with ⟨S²⟩ = 1.08 in ωB97M-V) is lower in ωB97M(2). Every value is for the quartet. CCSD(T) is unsure for CoCp(C4H6), whose T1 diagnostic is 0.045. CCSD(T) is unsure for Co(C4H6), whose T1 diagnostic is 0.067. Its own record has more doubts.", "ωB97M-V": 382.4, "PBE0-D3(BJ)": 363.2, "r²SCAN-D4": 415.2, "ωB97M(2)": 599.5, "CCSD(T)": 475.4}], "agreement": {"margin": 4.0, "all methods": {"on_each_member's_sign": {"agree": 3, "disagree": 0}, "on_each_pair's_order": {"agree": 2, "disagree": 0, "too_close_to_tell": 1}}, "PBE0-D3(BJ) against ωB97M-V": {"on_each_member's_sign": {"agree": 3, "disagree": 0}, "on_each_pair's_order": {"agree": 2, "disagree": 0, "too_close_to_tell": 1}, "mean_difference": -18.2, "mean_absolute_difference_as_percent_of_the_mean_size": 4.6, "mean_absolute_difference_in_changes_between_members_as_percent_of_their_mean_size": 10.9}, "r²SCAN-D4 against ωB97M-V": {"on_each_member's_sign": {"agree": 3, "disagree": 0}, "on_each_pair's_order": {"agree": 2, "disagree": 0, "too_close_to_tell": 1}, "mean_difference": 25.2, "mean_absolute_difference_as_percent_of_the_mean_size": 6.4, "mean_absolute_difference_in_changes_between_members_as_percent_of_their_mean_size": 60.8}, "ωB97M(2) against ωB97M-V": {"on_each_member's_sign": {"agree": 3, "disagree": 0}, "on_each_pair's_order": {"agree": 2, "disagree": 0, "too_close_to_tell": 1}, "mean_difference": 191.0, "mean_absolute_difference_as_percent_of_the_mean_size": 48.7, "mean_absolute_difference_in_changes_between_members_as_percent_of_their_mean_size": 243.7}, "CCSD(T) against ωB97M-V": {"on_each_member's_sign": {"agree": 3, "disagree": 0}, "on_each_pair's_order": {"agree": 2, "disagree": 0, "too_close_to_tell": 1}, "mean_difference": 78.0, "mean_absolute_difference_as_percent_of_the_mean_size": 19.9, "mean_absolute_difference_in_changes_between_members_as_percent_of_their_mean_size": 129.3}}}]}